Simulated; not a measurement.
{"material": "amorphous Sc₀.₈Sm₀.₂O₀.₉₁N₀.₃₉ on 4H-SiC", "family": "amorphous insulators on GaN and silicon carbide", "design": {"channel": "4H-SiC", "host": "Sc", "guest": "Sm", "share": 0.2, "nitrogen": 0.3}, "what": "one periodic stack of amorphous Sc₀.₈Sm₀.₂O₀.₉₁N₀.₃₉ and 4H-SiC(0001), with two interfaces", "formula": "Sc36Sm9C120H24N21O48Si120", "method": "Quenched from the melt with the learned potential PET-MAD, and partly relaxed in r²SCAN (our DFT code) with the channel's inner planes held. The barriers use this stack's line-up, HSE06 edges for the channel, and dielectric-dependent PBE0 edges for the vibrating glass. The channel is two mirrored halves, whose backs are capped with hydrogen and face each other across a gap.", "check_against_measurements": {"summary": "Barriers for holes were compared with 18 photoemission values from three groups, mostly of simple oxides on GaN. A change of insulator within one group's values was 0.63 eV off, against 1.03 eV for predicting no change, but among the metal oxides alone it was hardly better than predicting no change. Barriers for electrons failed the same check (1.6 eV off, no better than no change), and oxynitrides, the interface's own dipole and the other properties are unchecked.", "properties": {"barrier for holes": {"bar": "missed, with an error in a change of 0.63 eV, where 0.5 was allowed and predicting no change gives 1.03", "least_change_taken_as_resolved": "0.65 eV"}}, "failed": {"barrier for electrons": "an error in a change of 1.63 eV, against a bar of 0.50 and 1.60 for predicting no change"}}, "known_limit": "Against 12 measured cases on GaN and SiC, ten of this method's conduction edges were within about 0.8 eV, as often high as low. MgO's was about 3 eV too low, and that of an oxide of Al and Ti 1.5 eV too high. So a change in the barrier for electrons between insulators was no better than predicting none. Where our DFT code holds a lanthanide's 4f shell in the core, it uses pslibrary's PAW files with an added f projector. That projector was set by agreement with VASP, so a repeat in VASP isn't wholly independent.", "caveats": ["The learned potential treated Sm as Y. DFT has Sm with its 4f shell in the core, so the edges leave out any 4f levels.", "By our own rule, a cell is partly crystallised if its cations' strongest Bragg peak is over half a perfect crystal's. Glassy ones have 0.15 to 0.4 of it, and some lie between.", "The hybrid's gaps of these glasses can miss those of real films by about 2 eV either way. Silica's is 9.9 eV against a measured 8.9 (Afanas'ev and Stesmans, 2000), and MgO's barriers on GaN are 2.3 eV for holes and 0.1 for electrons, against a measured 1.2 and 2.8 (Supardan and colleagues, 2019)."], "quench_ps": 13.8, "partly_crystallised": false, "strongest_bragg_peak_of_the_cations": 0.219, "barriers_ev": {"electrons": 0.207, "holes": 0.467}, "r2scan_gap_at_one_k_point_ev": 1.673, "largest_force_left_ev_angstrom": 0.143, "structure_from_learned_potential": {"lattice_angstrom": [[9.228, 5.328, 0.0], [-9.228, 5.328, 0.0], [0.0, 0.0, 46.358]], "sites_fractional": [["Si", 0.9974, 0.4978, 0.5938], ["Si", 0.1613, 0.8336, 0.592], ["Si", 0.9924, 0.9959, 0.5903], ["Si", 0.1637, 0.3359, 0.5882], ["Si", 0.3281, 0.6642, 0.5918], ["Si", 0.3286, 0.1689, 0.5916], ["Si", 0.4969, 0.4996, 0.5901], ["Si", 0.6598, 0.8316, 0.5915], ["Si", 0.4959, 0.0022, 0.5903], ["Si", 0.6685, 0.3334, 0.5911], ["Si", 0.8321, 0.6643, 0.5923], ["Si", 0.8308, 0.1655, 0.592], ["C", 0.1634, 0.6665, 0.5789], ["C", 0.3291, 0.0008, 0.5781], ["C", 0.1614, 0.1653, 0.5772], ["C", 0.3328, 0.5024, 0.5767], ["C", 0.4944, 0.8331, 0.5782], ["C", 0.4996, 0.3332, 0.5779], ["C", 0.6652, 0.667, 0.5781], ["C", 0.827, 0.9975, 0.5779], ["C", 0.6644, 0.166, 0.5777], ["C", 0.8328, 0.4993, 0.5782], ["C", 0.9961, 0.8313, 0.5775], ["C", 0.995, 0.3325, 0.5773], ["Si", 0.1658, 0.6665, 0.5376], ["Si", 0.3324, 1.0, 0.537], ["Si", 0.1657, 0.166, 0.5366], ["Si", 0.3336, 0.501, 0.5363], ["Si", 0.4988, 0.8332, 0.537], ["Si", 0.5002, 0.3333, 0.5369], ["Si", 0.6669, 0.667, 0.5371], ["Si", 0.8321, 0.9995, 0.537], ["Si", 0.6665, 0.1668, 0.5368], ["Si", 0.8335, 0.4999, 0.5373], ["Si", 0.9993, 0.8326, 0.5369], ["Si", 0.9984, 0.3332, 0.5369], ["C", 0.1667, 0.5, 0.5234], ["C", 0.3333, 0.8333, 0.5234], ["C", 0.1667, 1.0, 0.5234], ["C", 0.3333, 0.3333, 0.5234], ["C", 0.5, 0.6667, 0.5234], ["C", 0.5, 0.1667, 0.5234], ["C", 0.6667, 0.5, 0.5234], ["C", 0.8333, 0.8333, 0.5234], ["C", 0.6667, 1.0, 0.5234], ["C", 0.8333, 0.3333, 0.5234], ["C", 0.0, 0.6667, 0.5234], ["C", 0.0, 0.1667, 0.5234], ["Si", 0.1667, 0.5, 0.4825], ["Si", 0.3333, 0.8333, 0.4825], ["Si", 0.1667, 1.0, 0.4825], ["Si", 0.3333, 0.3333, 0.4825], ["Si", 0.5, 0.6667, 0.4825], ["Si", 0.5, 0.1667, 0.4825], ["Si", 0.6667, 0.5, 0.4825], ["Si", 0.8333, 0.8333, 0.4825], ["Si", 0.6667, 1.0, 0.4825], ["Si", 0.8333, 0.3333, 0.4825], ["Si", 0.0, 0.6667, 0.4825], ["Si", 0.0, 0.1667, 0.4825], ["C", 0.1667, 0.6667, 0.4689], ["C", 0.3333, 0.0, 0.4689], ["C", 0.1667, 0.1667, 0.4689], ["C", 0.3333, 0.5, 0.4689], ["C", 0.5, 0.8333, 0.4689], ["C", 0.5, 0.3333, 0.4689], ["C", 0.6667, 0.6667, 0.4689], ["C", 0.8333, 0.0, 0.4689], ["C", 0.6667, 0.1667, 0.4689], ["C", 0.8333, 0.5, 0.4689], ["C", 0.0, 0.8333, 0.4689], ["C", 0.0, 0.3333, 0.4689], ["Si", 0.1667, 0.6667, 0.4282], ["Si", 0.3333, 0.0, 0.4282], ["Si", 0.1667, 0.1667, 0.4282], ["Si", 0.3333, 0.5, 0.4282], ["Si", 0.5, 0.8333, 0.4282], ["Si", 0.5, 0.3333, 0.4282], ["Si", 0.6667, 0.6667, 0.4282], ["Si", 0.8333, 0.0, 0.4282], ["Si", 0.6667, 0.1667, 0.4282], ["Si", 0.8333, 0.5, 0.4282], ["Si", 0.0, 0.8333, 0.4282], ["Si", 0.0, 0.3333, 0.4282], ["C", 1.0, 0.5, 0.4147], ["C", 0.1667, 0.8333, 0.4147], ["C", 0.0, 0.0, 0.4147], ["C", 0.1667, 0.3333, 0.4147], ["C", 0.3333, 0.6667, 0.4147], ["C", 0.3333, 0.1667, 0.4147], ["C", 0.5, 0.5, 0.4147], ["C", 0.6667, 0.8333, 0.4147], ["C", 0.5, 1.0, 0.4147], ["C", 0.6667, 0.3333, 0.4147], ["C", 0.8333, 0.6667, 0.4147], ["C", 0.8333, 0.1667, 0.4147], ["Si", 1.0, 0.5, 0.3739], ["Si", 0.1667, 0.8333, 0.3739], ["Si", 0.0, 0.0, 0.3739], ["Si", 0.1667, 0.3333, 0.3739], ["Si", 0.3333, 0.6667, 0.3739], ["Si", 0.3333, 0.1667, 0.3739], ["Si", 0.5, 0.5, 0.3739], ["Si", 0.6667, 0.8333, 0.3739], ["Si", 0.5, 1.0, 0.3739], ["Si", 0.6667, 0.3333, 0.3739], ["Si", 0.8333, 0.6667, 0.3739], ["Si", 0.8333, 0.1667, 0.3739], ["C", 0.1667, 0.6667, 0.3603], ["C", 0.3333, 0.0, 0.3603], ["C", 0.1667, 0.1667, 0.3603], ["C", 0.3333, 0.5, 0.3603], ["C", 0.5, 0.8333, 0.3603], ["C", 0.5, 0.3333, 0.3603], ["C", 0.6667, 0.6667, 0.3603], ["C", 0.8333, 0.0, 0.3603], ["C", 0.6667, 0.1667, 0.3603], ["C", 0.8333, 0.5, 0.3603], ["C", 0.0, 0.8333, 0.3603], ["C", 0.0, 0.3333, 0.3603], ["H", 0.1667, 0.6667, 0.3372], ["H", 0.3333, 0.0, 0.3372], ["H", 0.1667, 0.1667, 0.3372], ["H", 0.3333, 0.5, 0.3372], ["H", 0.5, 0.8333, 0.3372], ["H", 0.5, 0.3333, 0.3372], ["H", 0.6667, 0.6667, 0.3372], ["H", 0.8333, 0.0, 0.3372], ["H", 0.6667, 0.1667, 0.3372], ["H", 0.8333, 0.5, 0.3372], ["H", 0.0, 0.8333, 0.3372], ["H", 0.0, 0.3333, 0.3372], ["Si", 0.9967, 0.4988, 0.9977], ["Si", 0.1659, 0.8423, 0.0001], ["Si", 0.0006, 0.0043, 0.0], ["Si", 0.1731, 0.3399, 0.9998], ["Si", 0.3384, 0.6683, 0.9993], ["Si", 0.3368, 0.169, 0.0081], ["Si", 0.5048, 0.5019, 0.0004], ["Si", 0.6719, 0.836, 0.999], ["Si", 0.5007, 0.9982, 0.9997], ["Si", 0.6704, 0.3344, 0.0004], ["Si", 0.8353, 0.6682, 0.9978], ["Si", 0.829, 0.1638, 0.0001], ["C", 0.1675, 0.6691, 0.0112], ["C", 0.3366, 0.002, 0.0143], ["C", 0.1701, 0.1713, 0.0133], ["C", 0.3369, 0.5028, 0.0137], ["C", 0.5016, 0.8339, 0.0133], ["C", 0.5041, 0.3349, 0.0143], ["C", 0.6692, 0.6676, 0.0134], ["C", 0.8352, 0.0034, 0.0142], ["C", 0.6651, 0.1657, 0.0137], ["C", 0.8347, 0.5011, 0.0133], ["C", 0.9993, 0.8367, 0.0137], ["C", 0.001, 0.3332, 0.0122], ["Si", 0.1661, 0.6665, 0.0533], ["Si", 0.3339, 0.9995, 0.0554], ["Si", 0.1663, 0.1674, 0.0551], ["Si", 0.334, 0.5014, 0.0544], ["Si", 0.5005, 0.8332, 0.054], ["Si", 0.5016, 0.3343, 0.0554], ["Si", 0.6676, 0.6674, 0.0539], ["Si", 0.8332, 0.0001, 0.0544], ["Si", 0.6668, 0.1662, 0.0544], ["Si", 0.8342, 0.5007, 0.0539], ["Si", 0.9987, 0.833, 0.0541], ["Si", 1.0, 0.3336, 0.0537], ["C", 0.1667, 0.5, 0.0678], ["C", 0.3333, 0.8333, 0.0678], ["C", 0.1667, 1.0, 0.0678], ["C", 0.3333, 0.3333, 0.0678], ["C", 0.5, 0.6667, 0.0678], ["C", 0.5, 0.1667, 0.0678], ["C", 0.6667, 0.5, 0.0678], ["C", 0.8333, 0.8333, 0.0678], ["C", 0.6667, 1.0, 0.0678], ["C", 0.8333, 0.3333, 0.0678], ["C", 0.0, 0.6667, 0.0678], ["C", 0.0, 0.1667, 0.0678], ["Si", 0.1667, 0.5, 0.1086], ["Si", 0.3333, 0.8333, 0.1086], ["Si", 0.1667, 1.0, 0.1086], ["Si", 0.3333, 0.3333, 0.1086], ["Si", 0.5, 0.6667, 0.1086], ["Si", 0.5, 0.1667, 0.1086], ["Si", 0.6667, 0.5, 0.1086], ["Si", 0.8333, 0.8333, 0.1086], ["Si", 0.6667, 1.0, 0.1086], ["Si", 0.8333, 0.3333, 0.1086], ["Si", 0.0, 0.6667, 0.1086], ["Si", 0.0, 0.1667, 0.1086], ["C", 0.1667, 0.6667, 0.1222], ["C", 0.3333, 0.0, 0.1222], ["C", 0.1667, 0.1667, 0.1222], ["C", 0.3333, 0.5, 0.1222], ["C", 0.5, 0.8333, 0.1222], ["C", 0.5, 0.3333, 0.1222], ["C", 0.6667, 0.6667, 0.1222], ["C", 0.8333, 0.0, 0.1222], ["C", 0.6667, 0.1667, 0.1222], ["C", 0.8333, 0.5, 0.1222], ["C", 0.0, 0.8333, 0.1222], ["C", 0.0, 0.3333, 0.1222], ["Si", 0.1667, 0.6667, 0.163], ["Si", 0.3333, 0.0, 0.163], ["Si", 0.1667, 0.1667, 0.163], ["Si", 0.3333, 0.5, 0.163], ["Si", 0.5, 0.8333, 0.163], ["Si", 0.5, 0.3333, 0.163], ["Si", 0.6667, 0.6667, 0.163], ["Si", 0.8333, 0.0, 0.163], ["Si", 0.6667, 0.1667, 0.163], ["Si", 0.8333, 0.5, 0.163], ["Si", 0.0, 0.8333, 0.163], ["Si", 0.0, 0.3333, 0.163], ["C", 1.0, 0.5, 0.1764], ["C", 0.1667, 0.8333, 0.1764], ["C", 0.0, 0.0, 0.1764], ["C", 0.1667, 0.3333, 0.1764], ["C", 0.3333, 0.6667, 0.1764], ["C", 0.3333, 0.1667, 0.1764], ["C", 0.5, 0.5, 0.1764], ["C", 0.6667, 0.8333, 0.1764], ["C", 0.5, 1.0, 0.1764], ["C", 0.6667, 0.3333, 0.1764], ["C", 0.8333, 0.6667, 0.1764], ["C", 0.8333, 0.1667, 0.1764], ["Si", 1.0, 0.5, 0.2173], ["Si", 0.1667, 0.8333, 0.2173], ["Si", 0.0, 0.0, 0.2173], ["Si", 0.1667, 0.3333, 0.2173], ["Si", 0.3333, 0.6667, 0.2173], ["Si", 0.3333, 0.1667, 0.2173], ["Si", 0.5, 0.5, 0.2173], ["Si", 0.6667, 0.8333, 0.2173], ["Si", 0.5, 1.0, 0.2173], ["Si", 0.6667, 0.3333, 0.2173], ["Si", 0.8333, 0.6667, 0.2173], ["Si", 0.8333, 0.1667, 0.2173], ["C", 0.1667, 0.6667, 0.2309], ["C", 0.3333, 0.0, 0.2309], ["C", 0.1667, 0.1667, 0.2309], ["C", 0.3333, 0.5, 0.2309], ["C", 0.5, 0.8333, 0.2309], ["C", 0.5, 0.3333, 0.2309], ["C", 0.6667, 0.6667, 0.2309], ["C", 0.8333, 0.0, 0.2309], ["C", 0.6667, 0.1667, 0.2309], ["C", 0.8333, 0.5, 0.2309], ["C", 0.0, 0.8333, 0.2309], ["C", 0.0, 0.3333, 0.2309], ["H", 0.1667, 0.6667, 0.2539], ["H", 0.3333, 0.0, 0.2539], ["H", 0.1667, 0.1667, 0.2539], ["H", 0.3333, 0.5, 0.2539], ["H", 0.5, 0.8333, 0.2539], ["H", 0.5, 0.3333, 0.2539], ["H", 0.6667, 0.6667, 0.2539], ["H", 0.8333, 0.0, 0.2539], ["H", 0.6667, 0.1667, 0.2539], ["H", 0.8333, 0.5, 0.2539], ["H", 0.0, 0.8333, 0.2539], ["H", 0.0, 0.3333, 0.2539], ["O", 0.3459, 0.6639, 0.9631], ["N", 0.745, 0.5482, 0.8013], ["Sc", 0.7261, 0.5192, 0.8445], ["Sc", 0.982, 0.8381, 0.6542], ["O", 0.4251, 0.1917, 0.7973], ["N", 0.2578, 0.5172, 0.8482], ["Sc", 0.6473, 0.967, 0.8219], ["Sm", 0.1185, 0.1078, 0.7122], ["Sc", 0.7585, 0.2367, 0.873], ["Sc", 0.1368, 0.1786, 0.646], ["Sc", 0.7772, 0.8603, 0.8727], ["O", 0.1354, 0.9543, 0.7983], ["Sc", 0.1676, 0.7457, 0.7081], ["O", 0.0295, 0.3435, 0.7469], ["O", 0.5626, 0.8057, 0.8541], ["N", 0.6873, 0.8476, 0.9632], ["N", 0.8437, 0.6696, 0.9613], ["N", 0.1128, 0.2887, 0.8016], ["O", 0.1816, 0.8734, 0.966], ["Sm", 0.9949, 0.0511, 0.8146], ["O", 0.3044, 0.3238, 0.9073], ["Sc", 0.9978, 0.3142, 0.9452], ["O", 0.7915, 0.2444, 0.7891], ["O", 0.1043, 0.542, 0.6914], ["Sc", 0.6649, 0.6617, 0.6484], ["Sc", 0.6401, 0.605, 0.7699], ["Sc", 0.8293, 0.1169, 0.7616], ["O", 0.1025, 0.5916, 0.7975], ["O", 0.7967, 0.813, 0.6795], ["N", 0.5029, 0.4333, 0.8552], ["O", 0.9627, 0.6928, 0.6883], ["N", 0.3249, 0.1796, 0.6283], ["O", 0.1818, 0.3505, 0.9641], ["Sc", 0.5013, 0.7925, 0.7603], ["Sc", 0.7647, 0.6459, 0.7096], ["Sc", 0.5104, 0.3379, 0.6481], ["O", 0.3506, 0.0706, 0.8819], ["O", 0.6343, 0.9877, 0.7401], ["N", 0.6441, 0.494, 0.6786], ["Sc", 0.6877, 0.1617, 0.6558], ["Sm", 0.6427, 0.3199, 0.7789], ["Sc", 0.477, 0.8394, 0.6507], ["N", 0.6678, 0.3104, 0.9049], ["O", 0.6347, 0.8169, 0.627], ["O", 0.188, 0.9369, 0.7296], ["O", 0.3528, 0.79, 0.7338], ["Sm", 0.0904, 0.5386, 0.8761], ["N", 0.8339, 0.6627, 0.6294], ["Sc", 0.2161, 0.3825, 0.7641], ["Sm", 0.0004, 0.7203, 0.8115], ["O", 0.4933, 0.0054, 0.6271], ["O", 0.2952, 0.7169, 0.905], ["Sc", 0.978, 0.3831, 0.8098], ["O", 0.2488, 0.223, 0.7493], ["N", 0.5354, 0.6565, 0.9118], ["O", 0.5831, 0.0895, 0.8473], ["O", 0.1708, 0.3495, 0.6231], ["Sm", 0.1644, 0.702, 0.9421], ["Sc", 0.73, 0.9194, 0.7074], ["O", 0.498, 0.4984, 0.6259], ["Sc", 0.9934, 0.3335, 0.7051], ["N", 0.9884, 0.4884, 0.96], ["N", 0.6823, 0.4817, 0.741], ["N", 0.1262, 0.2864, 0.6815], ["Sc", 0.2971, 0.3643, 0.829], ["Sc", 0.2966, 0.0741, 0.7624], ["Sc", 0.6179, 0.3279, 0.7089], ["O", 0.327, 0.6573, 0.628], ["O", 0.4952, 0.9938, 0.9643], ["O", 0.666, 0.7429, 0.7354], ["O", 0.9913, 0.3141, 0.9015], ["Sc", 0.3797, 0.4882, 0.9369], ["Sc", 0.4773, 0.9879, 0.7128], ["Sm", 0.0822, 0.1678, 0.8877], ["O", 0.1895, 0.1607, 0.8474], ["O", 0.6735, 0.3292, 0.6277], ["O", 0.4936, 0.1708, 0.6766], ["Sc", 0.6378, 0.1576, 0.9389], ["N", 0.8834, 0.4196, 0.8484], ["N", 0.7837, 0.9609, 0.7914], ["O", 0.9932, 0.643, 0.9066], ["O", 0.6141, 0.0041, 0.9097], ["O", 0.157, 0.8477, 0.6275], ["N", 0.872, 0.7501, 0.8517], ["O", 0.9094, 0.0805, 0.7227], ["O", 0.3214, 0.855, 0.6786], ["Sc", 0.2867, 0.6907, 0.8203], ["O", 0.4566, 0.8536, 0.7987], ["O", 0.1477, 0.0181, 0.6726], ["N", 0.1995, 0.793, 0.847], ["O", 0.4241, 0.5666, 0.7756], ["O", 0.6679, 0.3302, 0.9651], ["Sc", 0.3138, 0.012, 0.6527], ["O", 0.8617, 0.0597, 0.8537], ["Sc", 0.0352, 0.8152, 0.8809], ["Sc", 0.8679, 0.5121, 0.6588], ["Sc", 0.8625, 0.8556, 0.9429], ["Sm", 0.3187, 0.05, 0.8333], ["O", 0.9849, 0.9929, 0.6258], ["Sc", 0.8114, 0.5016, 0.9366], ["Sm", 0.4317, 0.9119, 0.8793], ["O", 0.4969, 0.4752, 0.9662], ["O", 0.7955, 0.3198, 0.6877], ["O", 0.0068, 0.0226, 0.9656], ["O", 0.8209, 0.1599, 0.6269], ["O", 0.5032, 0.1616, 0.7392], ["N", 0.9515, 0.9351, 0.9007], ["Sc", 0.1614, 0.4873, 0.6524], ["Sc", 0.5323, 0.817, 0.9366], ["N", 0.6156, 0.976, 0.6806], ["Sc", 0.4639, 0.2879, 0.8899], ["Sc", 0.4581, 0.5953, 0.8716], ["N", 0.0014, 0.4953, 0.6305], ["O", 0.8151, 0.1693, 0.9642]]}, "structure_after_r2scan": {"lattice_angstrom": [[9.228, 5.328, 0.0], [-9.228, 5.328, 0.0], [0.0, 0.0, 46.358]], "sites_fractional": [["Si", 0.998, 0.4975, 0.5936], ["Si", 0.1626, 0.8338, 0.5919], ["Si", 0.9929, 0.9957, 0.5902], ["Si", 0.164, 0.3355, 0.5882], ["Si", 0.3287, 0.6637, 0.5916], ["Si", 0.3303, 0.1692, 0.5915], ["Si", 0.4977, 0.4992, 0.5904], ["Si", 0.6607, 0.8312, 0.5914], ["Si", 0.497, 0.0019, 0.5903], ["Si", 0.6686, 0.3332, 0.5912], ["Si", 0.833, 0.6641, 0.5923], ["Si", 0.8314, 0.165, 0.5919], ["C", 0.164, 0.6665, 0.5788], ["C", 0.3303, 0.0008, 0.578], ["C", 0.1621, 0.1652, 0.5773], ["C", 0.3334, 0.5016, 0.5768], ["C", 0.4953, 0.8329, 0.5782], ["C", 0.5005, 0.3335, 0.5779], ["C", 0.6656, 0.6666, 0.5781], ["C", 0.8277, 0.9973, 0.5778], ["C", 0.6651, 0.1661, 0.5778], ["C", 0.8329, 0.4988, 0.5782], ["C", 0.9971, 0.8314, 0.5775], ["C", 0.9957, 0.3322, 0.5772], ["Si", 0.1659, 0.6664, 0.5375], ["Si", 0.3326, 0.0, 0.5371], ["Si", 0.1657, 0.1659, 0.5367], ["Si", 0.3338, 0.5009, 0.5364], ["Si", 0.4989, 0.8331, 0.537], ["Si", 0.5004, 0.3333, 0.537], ["Si", 0.667, 0.6668, 0.5371], ["Si", 0.8322, 0.9994, 0.537], ["Si", 0.6666, 0.1668, 0.5369], ["Si", 0.8336, 0.4998, 0.5373], ["Si", 0.9993, 0.8325, 0.5369], ["Si", 0.9985, 0.3331, 0.5369], ["C", 0.1667, 0.5, 0.5234], ["C", 0.3333, 0.8333, 0.5234], ["C", 0.1667, 1.0, 0.5234], ["C", 0.3333, 0.3333, 0.5234], ["C", 0.5, 0.6667, 0.5234], ["C", 0.5, 0.1667, 0.5234], ["C", 0.6667, 0.5, 0.5234], ["C", 0.8333, 0.8333, 0.5234], ["C", 0.6667, 1.0, 0.5234], ["C", 0.8333, 0.3333, 0.5234], ["C", 0.0, 0.6667, 0.5234], ["C", 0.0, 0.1667, 0.5234], ["Si", 0.1667, 0.5, 0.4825], ["Si", 0.3333, 0.8333, 0.4825], ["Si", 0.1667, 1.0, 0.4825], ["Si", 0.3333, 0.3333, 0.4825], ["Si", 0.5, 0.6667, 0.4825], ["Si", 0.5, 0.1667, 0.4825], ["Si", 0.6667, 0.5, 0.4825], ["Si", 0.8333, 0.8333, 0.4825], ["Si", 0.6667, 1.0, 0.4825], ["Si", 0.8333, 0.3333, 0.4825], ["Si", 0.0, 0.6667, 0.4825], ["Si", 0.0, 0.1667, 0.4825], ["C", 0.1667, 0.6667, 0.4689], ["C", 0.3333, 0.0, 0.4689], ["C", 0.1667, 0.1667, 0.4689], ["C", 0.3333, 0.5, 0.4689], ["C", 0.5, 0.8333, 0.4689], ["C", 0.5, 0.3333, 0.4689], ["C", 0.6667, 0.6667, 0.4689], ["C", 0.8333, 0.0, 0.4689], ["C", 0.6667, 0.1667, 0.4689], ["C", 0.8333, 0.5, 0.4689], ["C", 0.0, 0.8333, 0.4689], ["C", 0.0, 0.3333, 0.4689], ["Si", 0.1667, 0.6667, 0.4282], ["Si", 0.3333, 0.0, 0.4282], ["Si", 0.1667, 0.1667, 0.4282], ["Si", 0.3333, 0.5, 0.4282], ["Si", 0.5, 0.8333, 0.4282], ["Si", 0.5, 0.3333, 0.4282], ["Si", 0.6667, 0.6667, 0.4282], ["Si", 0.8333, 0.0, 0.4282], ["Si", 0.6667, 0.1667, 0.4282], ["Si", 0.8333, 0.5, 0.4282], ["Si", 0.0, 0.8333, 0.4282], ["Si", 0.0, 0.3333, 0.4282], ["C", 1.0, 0.5, 0.4147], ["C", 0.1667, 0.8333, 0.4147], ["C", 0.0, 0.0, 0.4147], ["C", 0.1667, 0.3333, 0.4147], ["C", 0.3333, 0.6667, 0.4147], ["C", 0.3333, 0.1667, 0.4147], ["C", 0.5, 0.5, 0.4147], ["C", 0.6667, 0.8333, 0.4147], ["C", 0.5, 1.0, 0.4147], ["C", 0.6667, 0.3333, 0.4147], ["C", 0.8333, 0.6667, 0.4147], ["C", 0.8333, 0.1667, 0.4147], ["Si", 1.0, 0.5, 0.3739], ["Si", 0.1667, 0.8333, 0.3739], ["Si", 0.0, 0.0, 0.3739], ["Si", 0.1667, 0.3333, 0.3739], ["Si", 0.3333, 0.6667, 0.3739], ["Si", 0.3333, 0.1667, 0.3739], ["Si", 0.5, 0.5, 0.3739], ["Si", 0.6667, 0.8333, 0.3739], ["Si", 0.5, 1.0, 0.3739], ["Si", 0.6667, 0.3333, 0.3739], ["Si", 0.8333, 0.6667, 0.3739], ["Si", 0.8333, 0.1667, 0.3739], ["C", 0.1667, 0.6667, 0.3603], ["C", 0.3333, 0.0, 0.3603], ["C", 0.1667, 0.1667, 0.3603], ["C", 0.3333, 0.5, 0.3603], ["C", 0.5, 0.8333, 0.3603], ["C", 0.5, 0.3333, 0.3603], ["C", 0.6667, 0.6667, 0.3603], ["C", 0.8333, 0.0, 0.3603], ["C", 0.6667, 0.1667, 0.3603], ["C", 0.8333, 0.5, 0.3603], ["C", 0.0, 0.8333, 0.3603], ["C", 0.0, 0.3333, 0.3603], ["H", 0.1667, 0.6667, 0.3372], ["H", 0.3333, 0.0, 0.3372], ["H", 0.1667, 0.1667, 0.3372], ["H", 0.3333, 0.5, 0.3372], ["H", 0.5, 0.8333, 0.3372], ["H", 0.5, 0.3333, 0.3372], ["H", 0.6667, 0.6667, 0.3372], ["H", 0.8333, 0.0, 0.3372], ["H", 0.6667, 0.1667, 0.3372], ["H", 0.8333, 0.5, 0.3372], ["H", 0.0, 0.8333, 0.3372], ["H", 0.0, 0.3333, 0.3372], ["Si", 0.9979, 0.496, 0.9975], ["Si", 0.1661, 0.8421, 0.9996], ["Si", 0.9992, 0.0017, 0.999], ["Si", 0.1738, 0.3373, 0.9999], ["Si", 0.3427, 0.6677, 0.9999], ["Si", 0.3363, 0.1669, 0.0076], ["Si", 0.5049, 0.501, 0.0002], ["Si", 0.6734, 0.834, 0.9994], ["Si", 0.5002, 0.9961, 0.9995], ["Si", 0.6704, 0.3328, 0.9999], ["Si", 0.836, 0.6656, 0.9973], ["Si", 0.8279, 0.1611, 0.0004], ["C", 0.1693, 0.6684, 0.0106], ["C", 0.3365, 0.0005, 0.0143], ["C", 0.1692, 0.1684, 0.0131], ["C", 0.3371, 0.5004, 0.014], ["C", 0.5037, 0.8336, 0.0136], ["C", 0.5039, 0.3337, 0.0138], ["C", 0.6698, 0.6653, 0.0134], ["C", 0.8357, 0.0019, 0.0143], ["C", 0.6647, 0.1645, 0.0137], ["C", 0.8357, 0.4992, 0.013], ["C", 0.9992, 0.8352, 0.0133], ["C", 0.0015, 0.3308, 0.0121], ["Si", 0.1663, 0.6665, 0.053], ["Si", 0.334, 0.9995, 0.0552], ["Si", 0.1661, 0.1666, 0.0549], ["Si", 0.3341, 0.5008, 0.0544], ["Si", 0.5011, 0.8334, 0.054], ["Si", 0.5015, 0.334, 0.0551], ["Si", 0.6675, 0.6667, 0.0537], ["Si", 0.8333, 0.9997, 0.0542], ["Si", 0.6665, 0.1658, 0.0542], ["Si", 0.8342, 0.5002, 0.0536], ["Si", 0.9985, 0.8328, 0.0537], ["Si", 0.0, 0.333, 0.0536], ["C", 0.1667, 0.5, 0.0678], ["C", 0.3333, 0.8333, 0.0678], ["C", 0.1667, 1.0, 0.0678], ["C", 0.3333, 0.3333, 0.0678], ["C", 0.5, 0.6667, 0.0678], ["C", 0.5, 0.1667, 0.0678], ["C", 0.6667, 0.5, 0.0678], ["C", 0.8333, 0.8333, 0.0678], ["C", 0.6667, 1.0, 0.0678], ["C", 0.8333, 0.3333, 0.0678], ["C", 0.0, 0.6667, 0.0678], ["C", 0.0, 0.1667, 0.0678], ["Si", 0.1667, 0.5, 0.1086], ["Si", 0.3333, 0.8333, 0.1086], ["Si", 0.1667, 1.0, 0.1086], ["Si", 0.3333, 0.3333, 0.1086], ["Si", 0.5, 0.6667, 0.1086], ["Si", 0.5, 0.1667, 0.1086], ["Si", 0.6667, 0.5, 0.1086], ["Si", 0.8333, 0.8333, 0.1086], ["Si", 0.6667, 1.0, 0.1086], ["Si", 0.8333, 0.3333, 0.1086], ["Si", 0.0, 0.6667, 0.1086], ["Si", 0.0, 0.1667, 0.1086], ["C", 0.1667, 0.6667, 0.1222], ["C", 0.3333, 0.0, 0.1222], ["C", 0.1667, 0.1667, 0.1222], ["C", 0.3333, 0.5, 0.1222], ["C", 0.5, 0.8333, 0.1222], ["C", 0.5, 0.3333, 0.1222], ["C", 0.6667, 0.6667, 0.1222], ["C", 0.8333, 0.0, 0.1222], ["C", 0.6667, 0.1667, 0.1222], ["C", 0.8333, 0.5, 0.1222], ["C", 0.0, 0.8333, 0.1222], ["C", 0.0, 0.3333, 0.1222], ["Si", 0.1667, 0.6667, 0.163], ["Si", 0.3333, 0.0, 0.163], ["Si", 0.1667, 0.1667, 0.163], ["Si", 0.3333, 0.5, 0.163], ["Si", 0.5, 0.8333, 0.163], ["Si", 0.5, 0.3333, 0.163], ["Si", 0.6667, 0.6667, 0.163], ["Si", 0.8333, 0.0, 0.163], ["Si", 0.6667, 0.1667, 0.163], ["Si", 0.8333, 0.5, 0.163], ["Si", 0.0, 0.8333, 0.163], ["Si", 0.0, 0.3333, 0.163], ["C", 1.0, 0.5, 0.1764], ["C", 0.1667, 0.8333, 0.1764], ["C", 0.0, 0.0, 0.1764], ["C", 0.1667, 0.3333, 0.1764], ["C", 0.3333, 0.6667, 0.1764], ["C", 0.3333, 0.1667, 0.1764], ["C", 0.5, 0.5, 0.1764], ["C", 0.6667, 0.8333, 0.1764], ["C", 0.5, 1.0, 0.1764], ["C", 0.6667, 0.3333, 0.1764], ["C", 0.8333, 0.6667, 0.1764], ["C", 0.8333, 0.1667, 0.1764], ["Si", 1.0, 0.5, 0.2173], ["Si", 0.1667, 0.8333, 0.2173], ["Si", 0.0, 0.0, 0.2173], ["Si", 0.1667, 0.3333, 0.2173], ["Si", 0.3333, 0.6667, 0.2173], ["Si", 0.3333, 0.1667, 0.2173], ["Si", 0.5, 0.5, 0.2173], ["Si", 0.6667, 0.8333, 0.2173], ["Si", 0.5, 1.0, 0.2173], ["Si", 0.6667, 0.3333, 0.2173], ["Si", 0.8333, 0.6667, 0.2173], ["Si", 0.8333, 0.1667, 0.2173], ["C", 0.1667, 0.6667, 0.2309], ["C", 0.3333, 0.0, 0.2309], ["C", 0.1667, 0.1667, 0.2309], ["C", 0.3333, 0.5, 0.2309], ["C", 0.5, 0.8333, 0.2309], ["C", 0.5, 0.3333, 0.2309], ["C", 0.6667, 0.6667, 0.2309], ["C", 0.8333, 0.0, 0.2309], ["C", 0.6667, 0.1667, 0.2309], ["C", 0.8333, 0.5, 0.2309], ["C", 0.0, 0.8333, 0.2309], ["C", 0.0, 0.3333, 0.2309], ["H", 0.1667, 0.6667, 0.2539], ["H", 0.3333, 0.0, 0.2539], ["H", 0.1667, 0.1667, 0.2539], ["H", 0.3333, 0.5, 0.2539], ["H", 0.5, 0.8333, 0.2539], ["H", 0.5, 0.3333, 0.2539], ["H", 0.6667, 0.6667, 0.2539], ["H", 0.8333, 0.0, 0.2539], ["H", 0.6667, 0.1667, 0.2539], ["H", 0.8333, 0.5, 0.2539], ["H", 0.0, 0.8333, 0.2539], ["H", 0.0, 0.3333, 0.2539], ["O", 0.3592, 0.6625, 0.9641], ["N", 0.769, 0.5517, 0.8017], ["Sc", 0.752, 0.514, 0.8452], ["Sc", 0.9862, 0.8373, 0.6541], ["O", 0.4321, 0.2143, 0.7993], ["N", 0.2771, 0.4801, 0.8477], ["Sc", 0.6595, 0.9505, 0.8213], ["Sm", 0.1275, 0.1123, 0.7125], ["Sc", 0.7719, 0.2238, 0.8745], ["Sc", 0.139, 0.1763, 0.6454], ["Sc", 0.7854, 0.8345, 0.8744], ["O", 0.1655, 0.9367, 0.7962], ["Sc", 0.1765, 0.7419, 0.7074], ["O", 0.0413, 0.3338, 0.7467], ["O", 0.5462, 0.7685, 0.8477], ["N", 0.6918, 0.8415, 0.9638], ["N", 0.8462, 0.6633, 0.9609], ["N", 0.1228, 0.2561, 0.8011], ["O", 0.1822, 0.8729, 0.9655], ["Sm", 0.0015, 0.0114, 0.8143], ["O", 0.3455, 0.3617, 0.9053], ["Sc", 0.9941, 0.2997, 0.9452], ["O", 0.8076, 0.2264, 0.7901], ["O", 0.1074, 0.5384, 0.6912], ["Sc", 0.668, 0.6628, 0.6487], ["Sc", 0.6683, 0.6231, 0.7732], ["Sc", 0.8368, 0.1006, 0.7617], ["O", 0.1412, 0.5572, 0.7984], ["O", 0.8008, 0.8133, 0.6792], ["N", 0.5265, 0.4174, 0.8559], ["O", 0.9696, 0.695, 0.6885], ["N", 0.3284, 0.1795, 0.6283], ["O", 0.1843, 0.3474, 0.9637], ["Sc", 0.514, 0.7959, 0.7594], ["Sc", 0.7696, 0.6493, 0.7101], ["Sc", 0.5121, 0.3379, 0.6492], ["O", 0.3783, 0.0623, 0.8831], ["O", 0.6404, 0.9901, 0.7403], ["N", 0.6481, 0.4951, 0.6794], ["Sc", 0.6893, 0.1625, 0.6558], ["Sm", 0.664, 0.3224, 0.7807], ["Sc", 0.4791, 0.8393, 0.6504], ["N", 0.6863, 0.31, 0.9051], ["O", 0.6368, 0.8161, 0.6269], ["O", 0.2292, 0.9489, 0.7281], ["O", 0.3625, 0.7816, 0.732], ["Sm", 0.113, 0.5281, 0.8744], ["N", 0.8353, 0.6618, 0.6295], ["Sc", 0.2225, 0.3789, 0.7663], ["Sm", 0.0409, 0.6982, 0.8114], ["O", 0.4947, 0.0054, 0.627], ["O", 0.3256, 0.6625, 0.9078], ["Sc", 0.9961, 0.354, 0.8118], ["O", 0.2727, 0.2357, 0.7487], ["N", 0.6229, 0.7102, 0.9056], ["O", 0.598, 0.0721, 0.8469], ["O", 0.1698, 0.3474, 0.6231], ["Sm", 0.1775, 0.6975, 0.9424], ["Sc", 0.7281, 0.9167, 0.7065], ["O", 0.5014, 0.4981, 0.6262], ["Sc", 0.996, 0.3307, 0.7054], ["N", 0.9924, 0.4806, 0.9599], ["N", 0.6997, 0.4911, 0.7421], ["N", 0.1295, 0.2865, 0.681], ["Sc", 0.3255, 0.3286, 0.8273], ["Sc", 0.3169, 0.0853, 0.7626], ["Sc", 0.6278, 0.3314, 0.71], ["O", 0.3275, 0.6567, 0.6277], ["O", 0.4927, 0.9886, 0.9642], ["O", 0.6627, 0.7386, 0.7348], ["O", 0.9869, 0.2945, 0.902], ["Sc", 0.3672, 0.4887, 0.9387], ["Sc", 0.4742, 0.9872, 0.7135], ["Sm", 0.0892, 0.157, 0.8855], ["O", 0.2095, 0.1354, 0.8472], ["O", 0.6728, 0.329, 0.6278], ["O", 0.4953, 0.1725, 0.6776], ["Sc", 0.6383, 0.1521, 0.9392], ["N", 0.8951, 0.4033, 0.8474], ["N", 0.7835, 0.9259, 0.7888], ["O", 0.0095, 0.6346, 0.9064], ["O", 0.6298, 0.0074, 0.9102], ["O", 0.1596, 0.8482, 0.6273], ["N", 0.8942, 0.7402, 0.8511], ["O", 0.9092, 0.0782, 0.7213], ["O", 0.3235, 0.8507, 0.6775], ["Sc", 0.3478, 0.6483, 0.8167], ["O", 0.4671, 0.8561, 0.7979], ["O", 0.1514, 0.018, 0.672], ["N", 0.21, 0.7722, 0.8515], ["O", 0.4351, 0.5749, 0.7826], ["O", 0.6689, 0.3285, 0.9646], ["Sc", 0.3178, 0.0116, 0.6526], ["O", 0.8677, 0.0405, 0.8527], ["Sc", 0.0556, 0.8067, 0.8802], ["Sc", 0.871, 0.5122, 0.6591], ["Sc", 0.8583, 0.8419, 0.941], ["Sm", 0.3541, 0.0346, 0.8332], ["O", 0.9864, 0.9921, 0.6257], ["Sc", 0.8224, 0.4983, 0.936], ["Sm", 0.4458, 0.8791, 0.8784], ["O", 0.4953, 0.4797, 0.9656], ["O", 0.7998, 0.322, 0.6877], ["O", 0.001, 0.0187, 0.9644], ["O", 0.822, 0.1591, 0.6269], ["O", 0.5187, 0.1678, 0.7408], ["N", 0.9701, 0.9268, 0.9001], ["Sc", 0.1623, 0.4871, 0.6519], ["Sc", 0.5546, 0.8148, 0.9346], ["N", 0.615, 0.9773, 0.6806], ["Sc", 0.4835, 0.2793, 0.8908], ["Sc", 0.4664, 0.561, 0.8747], ["N", 0.0014, 0.4942, 0.6303], ["O", 0.812, 0.1636, 0.9645]]}, "definitions": "The barrier for holes is the channel's valence edge less the insulator's, and that for electrons is the insulator's conduction edge less the channel's. By our own rule, the glass's valence edge passes over one filled level for every 20 anions, which in oxides usually puts it 0.2 to 0.7 eV under the highest, and with nitrogen can put it further. Its conduction edge passes over up to as many empty levels that are spread over fewer than ten atoms.", "run_times": ["r²SCAN and HSE06 on the channel's crystal in our DFT code (8 atoms): 8 s on 16 vCPUs (Intel Xeon).", "melt, quench and vibrations of the glass with PET-MAD, 6 runs (106 atoms): 2,243 to 2,583 s each on 4 vCPUs (AMD EPYC).", "r²SCAN relaxation of the glass in our DFT code, 6 runs (106 atoms): 162 to 880 s each on 16 vCPUs (AMD EPYC, Intel Xeon).", "levels of the glass in our DFT code, once with HSE06 and twice with dielectric-dependent PBE0, 6 runs (106 atoms): 302 to 674 s each on 16 vCPUs (AMD EPYC, Intel Xeon).", "melt and quench of the insulator on the channel with PET-MAD, 10 runs (282 atoms): 1,189 to 2,084 s each on 16 vCPUs (AMD EPYC).", "r²SCAN relaxation of the stack in our DFT code, 10 runs (378 atoms): 289 to 754 s each on 16 vCPUs (AMD EPYC, Intel Xeon)."]}